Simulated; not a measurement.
{"formula": "AgInGeS4", "space_group": "I-4", "property": "Seebeck coefficient against doping and temperature", "of": {"carriers": "holes"}, "method": {"name": "Boltzmann equation at a constant relaxation time, on HSE06's bands with spin–orbit coupling, as our own script fitted them to its levels and r²SCAN's", "program": "The DFT code and BoltzTraP2 26.3.1", "known_error": "In our only tests with gaps over 1 eV in r²SCAN, on three oxides and TiCoSb, whose gaps reach 2.2 eV, it fell short of all 14 measured coefficients, typically by a third."}, "notes": ["BoltzTraP2 interpolated the bands from 228 k-points that symmetry leaves distinct, and misses further points near the edges by about 1 meV.", "Each mass is that of one parabolic band with as many holes and the same conductivity or Seebeck coefficient.", "The values without an axis are for grains of all orientations side by side.", "While one sign of carrier conducts, the coefficient depends on how the relaxation time changes with energy, and not on its length. The second set of values has scattering in proportion to the density of states, which in doped crystals missed measurements by more, nearly always falling short, and sometimes had the wrong sign.", "Doping only moves the Fermi level in the static crystal's bands, which is crude at 10²¹ per cm³. Phonon drag and polarons are left out, and whether the crystal can be so doped or so heated isn't calculated.", "The remaining notes are on the crystal's structure and ground state.", "r²SCAN+rVV10 puts Cu's and Ag's filled d levels too high, so such a compound's gap is typically 0.6 to 1.1 eV too narrow, and can close."], "caution": "Some of these results are doubtful; see the notes after them.", "structure": {"cell": {"a": 5.84, "c": 9.918}, "sites": [["Ag", "2a", 0, 0, 0], ["In", "2b", 0, 0, 0.5], ["Ge", "2c", 0, 0.5, 0.25], ["S", "8g", 0.232, 0.2601, 0.3579]], "relaxed_in": "r²SCAN+rVV10", "starting_structure": "a calculated one from the Alexandria database"}, "values": {"net_doping_per_cm3": [1e+18, 1e+19, 1e+20, 1e+21], "seebeck_coefficient_microvolt_per_K": {"300 K": [702, 505, 315, 156], "600 K": [796, 598, 400, 206], "900 K": [827, 629, 430, 232]}, "seebeck_coefficient_with_scattering_by_density_of_states_microvolt_per_K": {"300 K": [577, 380, 192, 67], "600 K": [719, 521, 326, 154], "900 K": [789, 591, 394, 207]}, "seebeck_coefficient_by_axis_microvolt_per_K": {"a": {"300 K": [717, 520, 329, 164], "600 K": [805, 606, 408, 213], "900 K": [834, 636, 438, 239]}, "c": {"300 K": [680, 483, 294, 142], "600 K": [780, 582, 385, 192], "900 K": [812, 614, 415, 217]}}, "conductivity_over_relaxation_time_1e18_per_ohm_m_s": {"300 K": [0.016, 0.16, 1.6, 13], "600 K": [0.011, 0.11, 1.1, 10], "900 K": [0.0088, 0.088, 0.87, 8.2]}, "conductivity_over_relaxation_time_by_axis_1e18_per_ohm_m_s": {"a": {"300 K": [0.015, 0.14, 1.4, 13], "600 K": [0.011, 0.11, 1.1, 10], "900 K": [0.0088, 0.088, 0.88, 8.4]}, "c": {"300 K": [0.02, 0.2, 1.9, 14], "600 K": [0.012, 0.12, 1.2, 10], "900 K": [0.0086, 0.086, 0.85, 7.8]}}, "fermi_level_below_the_valence_band_top_eV": {"300 K": [-0.14, -0.08, -0.02, 0.06], "600 K": [-0.35, -0.23, -0.11, 0.02], "900 K": [-0.59, -0.41, -0.23, -0.04]}, "conductivity_mass_in_electron_masses": {"300 K": [1.7, 1.7, 1.8, 2.1], "600 K": [2.5, 2.5, 2.5, 2.8], "900 K": [3.2, 3.2, 3.2, 3.4]}, "seebeck_mass_in_electron_masses": {"300 K": [5.0, 5.1, 5.3, 6.5], "600 K": [5.2, 5.2, 5.2, 5.1], "900 K": [4.4, 4.4, 4.4, 4.2]}, "highest_power_factor_over_relaxation_time_1e10_W_per_m_K2_s": {"300 K": 33, "600 K": 43, "900 K": 44}, "doping_at_that_power_factor_per_cm3": {"300 K": 1e+21, "600 K": 1e+21, "900 K": 1e+21}, "seebeck_coefficient_at_that_power_factor_microvolt_per_K": {"300 K": 156, "600 K": 206, "900 K": 232}, "gap_of_these_bands_eV": 2.76}, "ground_state": {"method": "r²SCAN+rVV10", "program": "dft", "energy_above_hull_meV_per_atom": 4, "magnetic_order": "none"}, "notes_on_the_results": {"notes": ["The bands are r²SCAN's, corrected by a fit to HSE06's own levels at 54 k-points. Near the edges the fit misses a point that is left out of it by about 3 meV, on average.", "The bands have a gap of 2.76 eV, against a gap of 2.06 eV in r²SCAN with spin–orbit coupling.", "Within 0.3 eV of their top, the valence bands have maxima at the zone-boundary point k = (0.5, 0.5, 0) (2 valleys), at Γ (one valley, shared by 2 bands, 0.05 eV lower) and at Γ (one valley, 0.18 eV lower). Here k is in the reciprocal axes of the conventional cell. Valleys with a barrier of under 15 meV between them count as one.", "The highest power factor is sought among the dopings of 10¹⁷ to 10²¹ per cm³ that give the coefficient the carriers' own sign, and leave the Fermi level within 0.5 eV of the gap. At 300, 600 and 900 K it is still rising at one of those limits."]}, "run_times": {"this_property": ["r²SCAN single point, 2 runs (7 atoms): 7 s (4×4×4 k-mesh) and 19 s (245 k-points) on 4 vCPUs (AMD EPYC).", "r²SCAN single point with band energies, 3 runs (7 atoms, 4×4×4 k-mesh): from 7 s (bands at 18 k-points) to 15 s (bands at 15 k-points) on 4 vCPUs (AMD EPYC), summing to 35 s.", "r²SCAN+SOC single point with band energies, 4 runs (7 atoms, 4×4×4 k-mesh): from 11 s (bands at 29 k-points) to 25 s (bands at 105 k-points) on 16 vCPUs (AMD EPYC), summing to 68 s.", "r²SCAN+SOC single point with band energies (7 atoms, 4×4×4 k-mesh, bands at 8 k-points): 11 s on 4 vCPUs (AMD EPYC).", "Gaussian-process model of a hybrid's correction to the bands, 3 runs: 2 to 3 s each on 4 vCPUs (AMD EPYC), summing to 7 s.", "HSE06+SOC single point with band energies, 2 runs (7 atoms, 32 k-points, light settings): 69 s (bands at 20 k-points) and 1.7 min (bands at 26 k-points) on 16 vCPUs (AMD EPYC).", "BoltzTraP2, band interpolation and Boltzmann transport (7 atoms, 12 bands, 228 irreducible k-points): 7 s on 4 vCPUs (AMD EPYC).", "BoltzTraP2, band interpolation and search for valleys (7 atoms, 12 bands, 228 irreducible k-points): 4 s on 4 vCPUs (AMD EPYC).", "Together these used 69 vCPU-minutes."]}}